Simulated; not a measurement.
{"formula": "NiCr5S8", "space_group": "P2/m", "property": "lattice thermal conductivity", "of": {"temperature_K": 600}, "method": {"name": "the phonons' Boltzmann equation with three-phonon, four-phonon and isotope scattering but none by electrons or spins, and wave-like tunnelling between branches, on forces from r²SCAN", "program": "The DFT code, phono3py 4.13 and FourPhonon 1.3, with our own scripts for the force constants", "known_error": "In our test on six metals, against the lattice's part in published calculations that have the electrons' scattering, three came within 15% and three were about 2 to 4 times too high, and four carbides and nitrides that we checked for their high values were 4 to 9 times too high."}, "notes": ["The crystal is taken as perfectly ordered, and any mixing of its elements on one kind of site, as in a solid solution, would usually lower the conductivity, and greatly if their masses differ widely.", "The conductivity is a mean over directions, for the perfect lattice as it is at 0 K, whether or not that survives to this temperature.", "The force constants were fitted to the forces in 100 randomly displaced supercells, without the long-range forces of Born charges, which need a gap.", "The forces are those of the ferrimagnetic state that was calculated, at 0 K. Heat that the spins carry is left out, and so is their scattering of phonons. That scattering would lower the lattice's part, above all where the spins are disordered.", "In r²SCAN the crystal has no gap, or one of under 0.1 eV. Heat that electrons carry, which is most of a good metal's, is left out, and so is their scattering of phonons. In our test, InAs, InSb and black phosphorus, whose calculated gaps are under 0.1 eV, came within 13% of their measured conductivities. Cu, TiC and θ-TaN came within 15% of the lattice's part in published calculations that have that scattering, but W was 4 times as high. Al was about 2 to 3.5 times as high as published even without it. TiN, HfN, TaC and NbC, which were checked for their high values, were 4 to 9 times as high as published lattice parts.", "The strongest bonds set the cubic forces' share, which says little of a loosely held atom.", "The carriers' medians are weighted by the heat that each mode carries, and that of the free path needn't be the product of the other two. These medians follow whichever modes still carry the heat, so more scattering can raise them.", "Branches are counted from the lowest at each wavevector.", "The phonons' mesh has 675 wavevectors, and a listed mode's share of the heat is that of all its equivalent wavevectors together. The modes nearest Γ also stand for the longer waves that the mesh misses, so their shares, and those of the lowest frequencies, depend on the mesh.", "Tunnelling between branches is in the conductivity, and is left out of the shares of the heat and of the medians.", "An element's sites are numbered in the order in which the structure lists them.", "The heat capacity and the diffusivity too are the vibrations' alone.", "The supercells' electrons are smeared by 0.2 eV, which weakens any anomaly that comes from the Fermi surface.", "Wavevectors q are in the reciprocal axes of the conventional cell.", "The remaining notes are on the crystal's structure and ground state.", "Without a U, r²SCAN can turn an insulating sulfide or selenide with moments into a metal, as r²SCAN did GaV₄S₈ in our tests, though most such metals had no gap in HSE06 either.", "r²SCAN can give a metal moments that are too large, or that the real one lacks, and can choose the wrong order.", "r²SCAN's large moments on Cr made several metals' volumes over 5% too large in our tests."], "caution": "The crystal's structure or ground state is in some doubt; see the notes after the results.", "structure": {"cell": {"a": 6.036, "b": 3.454, "c": 11.192, "beta": 91.24}, "sites": [["Ni", "1a", 0, 0, 0], ["Cr", "1h", 0.5, 0.5, 0.5], ["Cr", "2m", 0.0144, 0, 0.7429], ["Cr", "2n", 0.4855, 0.5, 0.77], ["S", "2m", 0.3227, 0, 0.8782], ["S", "2m", 0.3449, 0, 0.3659], ["S", "2n", 0.1565, 0.5, 0.1309], ["S", "2n", 0.1769, 0.5, 0.6296]], "relaxed_in": "r²SCAN", "starting_structure": "a calculated one from the Materials Project"}, "values": {"conductivity_W_per_m_K": 2.6, "conductivity_by_axis_W_per_m_K": {"a": 2.6, "b": 3.2, "c": 1.9}, "isotopically_pure_conductivity_W_per_m_K": 2.6, "conductivity_in_100_nm_grains_W_per_m_K": 2.1, "conductivity_by_axis_within_one_100_nm_grain_W_per_m_K": {"a": 2.0, "b": 2.8, "c": 1.4}, "frequency_below_which_heat_is_carried_in_100_nm_grains_cm-1": {"50%": 82, "90%": 184}, "percent_of_heat_by_the_lowest_three_branches_in_100_nm_grains": 58, "lattice_thermal_diffusivity_mm2_per_s": 1.1, "isochoric_heat_capacity_MJ_per_m3_K": 2.41, "heat_carriers": {"median_free_path_nm": 11, "median_speed_km_per_s": 3.3, "median_lifetime_ps": 3.1, "percent_of_heat_capacity_that_carries_half_the_heat": 1.0}, "frequency_below_which_heat_is_carried_cm-1": {"50%": 72, "90%": 174}, "percent_of_heat_by_frequency_cm-1": {"0 to 25": 5, "25 to 50": 27, "50 to 75": 22, "75 to 100": 18, "100 to 125": 8, "125 to 150": 6, "150 to 175": 6, "175 to 200": 4, "200 to 225": 2, "over 225": 3}, "percent_of_heat_by_branch": {"1": 18, "2": 22, "3": 24, "4": 8, "5": 6, "6": 2, "7 to 42": 19}, "modes_that_carry_the_most_heat": [{"branch": 3, "at": "q = (1/9, 0, 0)", "equivalent_wavevectors": 2, "frequency_cm-1": 37, "speed_km_per_s": 6.0, "lifetime_ps": 27, "percent_of_heat": 4.2}, {"branch": 3, "at": "q = (0, 0, 1/5)", "equivalent_wavevectors": 2, "frequency_cm-1": 34, "speed_km_per_s": 5.7, "lifetime_ps": 23, "percent_of_heat": 3.1}, {"branch": 3, "at": "q = (0, 1/15, 0)", "equivalent_wavevectors": 2, "frequency_cm-1": 42, "speed_km_per_s": 6.3, "lifetime_ps": 16, "percent_of_heat": 2.9}, {"branch": 3, "at": "q = (1/9, 1/15, 0)", "equivalent_wavevectors": 4, "frequency_cm-1": 55, "speed_km_per_s": 6.0, "lifetime_ps": 8.2, "percent_of_heat": 2.2}, {"branch": 1, "at": "q = (0, 1/15, 1/5)", "equivalent_wavevectors": 4, "frequency_cm-1": 30, "speed_km_per_s": 3.5, "lifetime_ps": 21, "percent_of_heat": 1.9}, {"branch": 2, "at": "q = (1/9, 0, 1/5)", "equivalent_wavevectors": 2, "frequency_cm-1": 29, "speed_km_per_s": 3.4, "lifetime_ps": 45, "percent_of_heat": 1.9}, {"branch": 1, "at": "q = (1/9, 0, −1/5)", "equivalent_wavevectors": 2, "frequency_cm-1": 29, "speed_km_per_s": 3.5, "lifetime_ps": 39, "percent_of_heat": 1.8}, {"branch": 2, "at": "q = (1/9, 0, 0)", "equivalent_wavevectors": 2, "frequency_cm-1": 23, "speed_km_per_s": 3.7, "lifetime_ps": 24, "percent_of_heat": 1.4}], "heat_capacity_weighted_anharmonic_linewidth_percent_of_frequency": 3.4, "cubic_forces_at_classical_thermal_displacements_percent_of_harmonic": 23, "four_phonon_percent_of_heat_carrying_phonons_scattering": 10, "tunnelling_percent_of_conductivity": 12}, "ground_state": {"method": "r²SCAN", "program": "dft", "energy_above_hull_meV_per_atom": 13, "magnetic_order": "ferrimagnetic", "kind_of_order_is_decided_in_this_method": false}, "notes_on_the_results": {"notes": ["The conductivity would be 12% higher without four-phonon scattering, and 1% lower in the relaxation-time approximation.", "Our own correction for the longest sound waves, which phono3py's mesh samples poorly, gives 11% of the conductivity.", "The grains' walls are taken to scatter every phonon. The conductivity in grains includes 0.31 W/(m K) of tunnelling, which was calculated again with the walls' scattering added to the modes' widths. The values by axis within one grain include tunnelling.", "Tunnelling isn't calculated again for the mean values without four-phonon scattering and with one isotope of each element, but is held at 0.31 W/(m K).", "By the fitted force constants, the lowest optical mode at Γ is 73 cm⁻¹, moving the atoms mostly along b, with 59% of its kinetic energy on Cr (31% on Cr3 and 29% on Cr2) and 41% on S (15% on S1 and 14% on S4); and the lowest mode of the waves that double the cell, at q = (0, 0, 1/2), is 46 cm⁻¹, moving the atoms mostly along b, with 42% of its kinetic energy on Cr (22% on Cr3 and 20% on Cr2), 40% on S (14% on S1 and 13% on S3) and 19% on Ni. A mode can be low because its atoms are heavy, so these shares needn't show which atom is held most loosely.", "A separate calculation of its harmonic spectrum, by frozen waves, found no imaginary mode at its own wavevectors.", "The remaining notes are on the crystal's structure and ground state.", "The magnetic order is undecided, since the lowest states are too close to rank with confidence."]}, "run_times": {"this_property": ["Drawing of randomly displaced supercells: 2 s on 4 vCPUs (AMD EPYC).", "r²SCAN single point, 104 runs (spin-polarised): from 31 s (42 atoms, 36 k-points) to 2.8 min (70 atoms, 36 k-points) on 16 vCPUs, summing to 2.0 h.", "phono3py and FourPhonon, phonon Boltzmann transport with three-phonon scattering and randomly sampled four-phonon processes, after a fit of force constants to given forces (14 atoms, 675 three-phonon q-points): 5.3 min on 16 vCPUs (Intel Xeon).", "Together these used 34 vCPU-hours."]}}